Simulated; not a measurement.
{"formula": "CaSn3Br8", "space_group": "R-3m", "property": "relaxed structure and formation energy", "method": {"name": "r²SCAN+rVV10", "program": "our DFT code", "known_error": "On layered crystals in our tests, it missed measured formation enthalpies by 0.08 eV per atom and volumes by 1.9% on average. Its competing phases and elements may have used any of our builds. Put on one zero, their energies agreed within 0.13 meV per atom in nine of ten, but about one magnetic run in fifty ended in another state."}, "notes": ["A learned potential took the relaxation's first steps, and DFT finished it. No distortion of lower symmetry was looked for, except any that an order of spins or orbitals brings, so the crystal may be unstable against one.", "The values with spin–orbit coupling rest on a further run, with no atom moved. All the others leave it out. In our tests on six compounds, our DFT code and VASP differed by 0.01 eV per atom on average in the coupling's effect on the formation energy.", "The hull is built from a list of measured and predicted phases of these elements, in the same method. Most of those were relaxed by a learned potential and then loosely by DFT, which in a few left the potential's cell as it was.", "A label such as Br1 counts that element's sites, in the structure's order.", "The formation energy is relative to fcc Ca, grey Sn and solid Br₂.", "Our list of phases has no other structure of this formula, so none was compared.", "The gap of a halide in r²SCAN+rVV10 is typically 25 to 35% too narrow, by our tests."], "values": {"formation_energy_eV_per_atom": -1.162, "energy_above_hull_meV_per_atom": 36, "cohesive_energy_eV_per_atom": 3.2, "band_gap_eV": 2.52, "gap_is_direct": false, "least_direct_gap_eV": 2.66, "density_g_per_cm3": 4.27, "volume_Å3_per_atom": 33.52, "magnetic_order": "none", "formation_energy_with_spin_orbit_eV_per_atom": -1.152, "band_gap_with_spin_orbit_eV": 2.46, "least_direct_gap_with_spin_orbit_eV": 2.6, "dimensions_of_bonding": 2, "is_polar": false, "nearest_neighbours_Å": {"Ca–Br": 2.9, "Sn–Br": 2.99}, "neighbours": {"Ca": "6 Br at 2.90 Å [CaBr₆ octahedron]", "Sn": "6 Br at 2.99 Å [SnBr₆ octahedron, angles 84 to 96°]", "Br1": "3 Sn at 2.99 Å", "Br2": "1 Ca at 2.90 Å and 2 Sn at 2.99 Å"}, "lowest_mixture_of_other_formulas": [{"formula": "SnBr2", "space_group": "Pnma", "share_of_atoms": 0.75, "formation_energy_eV_per_atom": -0.832, "structure_is_from": "the Materials Project"}, {"formula": "CaBr2", "space_group": "R-3m", "share_of_atoms": 0.25, "formation_energy_eV_per_atom": -2.298, "structure_is_from": "Alexandria"}], "energy_above_that_mixture_meV_per_atom": 36}, "structure": {"cell": {"a": 8.625, "c": 18.731}, "sites": [["Ca", "3a", 0, 0, 0], ["Sn", "9e", 0.5, 0, 0], ["Br", "6c", 0, 0, 0.2451], ["Br", "18h", 0.1619, 0.8381, 0.0855]], "relaxed_in": "r²SCAN+rVV10", "before_relaxation": {"source": "a calculated one from the Alexandria database", "space_group": "R-3m", "cell": {"a": 8.76, "c": 20.54}, "sites": [["Ca", "3a", 0, 0, 0], ["Sn", "9e", 0.5, 0, 0], ["Br", "6c", 0, 0, 0.2525], ["Br", "18h", 0.162, 0.838, 0.078]]}}, "notes_on_the_results": {"notes": ["Through its 6 Br, Ca shares edges with 6 Sn. Through its 6 Br, Sn shares edges with 2 Ca and 4 Sn.", "The strongest bonds, judged by their lengths, form layers, and the shortest contact between those is Br–Br at 3.85 Å.", "The CaBr₂ in the mixture lies 7 meV per atom below a measured form, which is in space group Pnnm (COD 4031227).", "No moments survive from a start with parallel spins.", "The band gap is indirect, from the zone-boundary point k = (0, 0.5, 1) to the zone-boundary point k = (0, 0, 1.5). The least direct gap lies at the zone-boundary point k = (0, 0, 1.5). Here k is in the reciprocal axes of the conventional cell."]}, "run_times": {"relaxation_and_ground_state": ["The learned potential PET-MAD, first guess at the structure, which DFT may not use (12 atoms): 16 s on 4 vCPUs (AMD EPYC).", "Our DFT code, r²SCAN+rVV10 single point, 2 runs (12 atoms, 3×3×3 k-mesh): 9 s and 16 s (spin-polarised) on 4 vCPUs.", "Our DFT code, r²SCAN+rVV10 relaxation (12 atoms, 3×3×3 k-mesh, 6 steps): 20 s on 4 vCPUs (AMD EPYC).", "Our DFT code, r²SCAN+rVV10 relaxation (12 atoms, 98 k-points, 2 steps): 8 s on 16 vCPUs (AMD EPYC).", "Our DFT code, r²SCAN+rVV10 single point with band energies (12 atoms, 3×3×3 k-mesh, bands at 43 k-points): 11 s on 16 vCPUs (AMD EPYC).", "Our DFT code, r²SCAN+rVV10 single point with band energies (12 atoms, 3×3×3 k-mesh, bands at 24 k-points): 14 s on 4 vCPUs (AMD EPYC).", "Our DFT code, r²SCAN+rVV10+SOC single point with band energies (12 atoms, 3×3×3 k-mesh, bands at 8 k-points): 8 s on 16 vCPUs (AMD EPYC).", "Together these used 12 vCPU-minutes."]}}